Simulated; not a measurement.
{"reaction": "Ta(NtBu)(NEt2)3 + HF → Ta(NtBu)F(NEt2)2 + HNEt2", "what": "Exchange of NEt2 in (tert-butylimido)tris(diethylamido)tantalum (TBTDET) with HF, in the gas", "ligands": {"NtBu": "tert-butylimido", "NEt2": "diethylamido"}, "about": "Each species is calculated as one uncharged molecule in vacuum, in its lowest form found, whatever its form in a real solid, liquid or vapour. Molecules are chosen to fill series, and some have never been made.", "series": ["Exchange of X in Ta(NtBu)X3 with HF, in the gas", "Exchange of NEt2 in Ta(NtBu)(NEt2)3 with a co-reactant, in the gas"], "method": {"program": "The DFT code, in Gaussian basis sets, with all electrons and scalar relativity (X2C).", "structures": "Shapes, conformers and spins were searched with the learned potential OrbMol-v2. The lowest few of each spin were then relaxed in PBE0-D3(BJ), which also gave the harmonic vibrations. That used x2c-TZVPPall on C and H, and the energies' basis on other atoms.", "energies": "Single points on those structures, each with a search for lower electronic states, in x2c-TZVPPall (quadruple zeta from K on) with added diffuse functions, and with no counterpoise correction. Open shells are unrestricted, and so is a singlet where that lowers it. Each species has the spin that is lowest in ωB97M-V, which is the main method. ωB97M(2) is a double hybrid.", "thermal_terms": "An ideal gas at 1 bar, of rigid rotors with PBE0-D3(BJ)'s unscaled harmonic vibrations. The entropy of modes under about 100 cm⁻¹ is damped by Grimme's formula. Only one conformer counts, so entropies and free energies of floppy molecules are rough. All the methods share these terms, and the spin–orbit shift.", "charges_and_bond_orders": "Intrinsic charges and spin populations come from the DFT code's own form of intrinsic atomic orbitals, and bond orders are Wiberg–Mayer indices in similar orbitals.", "spin_orbit_coupling": "Its shift is that of self-consistent two-component PBE0, in a triple-zeta basis with spin–orbit core potentials on heavy atoms. A light degenerate radical has its first-order lowering instead, and a free F, Cl or Br atom has its hydride's shift plus that lowering (an atom's from the DFT code's built-in PBE atom)."}, "check_against_measurements": "This reaction counts as unchecked, as the check had too few cases like it. On 30 measured exchange enthalpies (nearly all the mean, per ligand, of replacing all of a centre's halides, methyls or hydrides with HF or water), ωB97M-V is off by a mean of 5 kJ/mol (11%), and passes the marks that were set beforehand.", "check_of_the_search": "Of 139 random reactions that were searched again, with 2.5 times the effort and other random starts, 0 of 263 species and 2 of 32 saddles came out over 4 kJ/mol lower. The largest fall in a barrier was 41 kJ/mol (13%). The reaction enthalpies moved by a mean of 0.1 kJ/mol (0.04%). That leaves out 1 whose repeat hadn't ended.", "products_less_reactants": {"enthalpy_at_298_K_kJ_per_mol": {"ωB97M-V": -93.0, "PBE0-D3(BJ)": -90.0, "r²SCAN-D4": -101.5, "ωB97M(2)": -87.5}, "agreement": "The 4 values agree on its sign. They span 14 kJ/mol, or 15% of ωB97M-V's.", "its_parts_kJ_per_mol": {"ωB97M-V electronic energy": -98.3, "spin–orbit shift": 0.6, "PBE0-D3(BJ) zero-point energy": 9.3, "heating to 298 K": -4.5}, "PBE0-D3(BJ)_entropy_at_298_K_J_per_mol_K": 52, "ωB97M-V_Gibbs_energy_at_1_bar_kJ_per_mol": {"298 K": -109, "500 K": -121, "700 K": -133}, "D3(BJ)_dispersion's_part_of_PBE0's_value_kJ_per_mol": 29.9}, "barrier": {"path": "One step, in the reactant's spin, in which one molecule of the co-reactant binds to the centre, and passes a hydrogen to the leaving ligand's donor atom. No other mechanism was searched, and one may be faster. Any complex of the two reactants isn't calculated here. Where a Lewis acid meets a base such as NH3 or H2O, the barrier from their complex can be higher by 100 kJ/mol or more.", "search": "It's the lowest found in 48 tries with the learned potential OrbMol-v2, refined in PBE0-D3(BJ). Only the potential's own saddle, which lies close by, was followed downhill to both sides.", "check_against_measurements": "This kind of step is unchecked, as the check had no such case. A check on 9 measured activation energies (of β-hydride elimination from alkyls of B, Al and Ga, and of the decay of SiH4, Si2H6 and GeH4) missed its marks, as only 5 gave a saddle in PBE0. With ωB97M-V added for such saddles, 9 of the same cases give one, and ωB97M-V is off by a mean of 10 kJ/mol (6.3%), and most on Si2H6, whose saddle lies under its products. Its changes between like molecules are 83% off, and too few are clear for a verdict.", "notes": ["The saddle lies below the separate reactants, which first bind to each other."], "from_the_separate_reactants_to_the_saddle_without_tunnelling": {"enthalpy_at_298_K_kJ_per_mol": {"ωB97M-V": -33.3, "PBE0-D3(BJ)": -34.0, "r²SCAN-D4": -44.7, "ωB97M(2)": -32.9}, "agreement": "The 4 values agree on its sign. They span 12 kJ/mol, or 35% of ωB97M-V's.", "its_parts_kJ_per_mol": {"ωB97M-V electronic energy": -32.2, "spin–orbit shift": 0.2, "PBE0-D3(BJ) zero-point energy": 4.9, "heating to 298 K": -6.2}, "PBE0-D3(BJ)_entropy_at_298_K_J_per_mol_K": -159, "ωB97M-V_Gibbs_energy_at_1_bar_kJ_per_mol": {"298 K": 14, "500 K": 46, "700 K": 78}, "D3(BJ)_dispersion's_part_of_PBE0's_value_kJ_per_mol": -10.9}, "saddle_in_PBE0-D3(BJ)": {"imaginary_wavenumber_cm⁻¹": 230, "breaking": [{"bond": "F–H", "length_Å": 1.088, "order": 0.42}, {"bond": "Ta–N", "length_Å": 2.125, "order": 0.59}], "forming": [{"bond": "N–H", "length_Å": 1.34, "order": 0.38}, {"bond": "Ta–F", "length_Å": 2.7, "order": 0.1}], "moving_hydrogen's_intrinsic_charge_e": 0.37, "centre's_intrinsic_charge_e": 1.4, "atoms_Å": "Ta 0.000 0.000 0.000; C 0.923 3.660 0.962; C 1.088 2.388 1.793; C 2.573 2.092 2.001; C 0.402 2.559 3.148; N 0.475 1.300 1.095; H 1.346 3.519 -0.033; H 1.418 4.505 1.447; H -0.135 3.902 0.847; H 3.057 2.897 2.558; H 3.075 1.985 1.039; H 2.698 1.161 2.557; H 0.518 1.657 3.752; H -0.665 2.747 3.010; H 0.833 3.399 3.698; C 2.900 -0.353 -2.830; C 2.725 -0.277 -1.322; N 1.530 -0.963 -0.846; C 1.649 -2.410 -0.843; C 2.465 -2.960 0.318; H 2.053 0.126 -3.320; H 2.979 -1.383 -3.184; H 3.811 0.168 -3.130; H 2.655 0.772 -1.037; H 3.614 -0.680 -0.819; H 2.087 -2.745 -1.791; H 0.650 -2.856 -0.815; H 3.483 -2.569 0.310; H 2.528 -4.050 0.267; H 2.006 -2.682 1.268; C 0.037 -1.537 3.466; C -1.150 -1.080 2.638; N -0.945 -1.231 1.202; C -1.663 -2.343 0.603; C -1.275 -3.717 1.126; H -0.154 -1.384 4.531; H 0.922 -0.960 3.191; H 0.258 -2.594 3.306; H -1.344 -0.028 2.854; H -2.049 -1.635 2.931; H -2.744 -2.198 0.743; H -1.505 -2.321 -0.484; H -1.502 -3.811 2.189; H -1.833 -4.493 0.599; H -0.209 -3.904 0.992; C -3.529 1.066 0.102; C -2.507 1.681 -0.838; N -1.491 0.745 -1.317; C -1.960 -0.196 -2.337; C -2.220 0.447 -3.689; H -4.257 1.817 0.416; H -3.042 0.668 0.994; H -4.081 0.253 -0.374; H -1.981 2.488 -0.323; H -3.019 2.139 -1.691; H -1.187 -0.963 -2.469; H -2.857 -0.723 -1.992; H -2.514 -0.310 -4.418; H -3.022 1.185 -3.639; H -1.320 0.945 -4.052; F 0.581 1.732 -1.988; H -0.446 1.414 -1.823"}}, "rates": {"method": "Transition-state theory for this one path, with no tunnelling or recrossing, for a free precursor molecule in 100 Pa of the co-reactant. It's capped where the step or its reverse would outrun the collisions of hard spheres 5 Å across. Where the two bind by over about 90 kJ/mol, most of the precursor can be held as their complex, and reacts more slowly than this. It's the forward rate alone, in the high-pressure limit, so a small molecule at a reactor's pressure can be far slower, and a surface far faster. The rates aren't checked against measurements, and an error of 10 kJ/mol changes one 8-fold at 300 °C. The methods share their entropies, whose error can be tenfold too, and isn't in the spread.", "200 °C": {"log10_of_the_rate_per_s": {"ωB97M-V": 5.4, "PBE0-D3(BJ)": 5.5, "r²SCAN-D4": 6.6, "ωB97M(2)": 5.3}, "spread_across_methods_in_powers_of_ten": 1.3, "in_ωB97M-V": {"set_by": "the saddle", "ΔH_kJ_per_mol": -35, "log10_of_the_prefactor_of_exp(−ΔH/RT)_per_s": 1.5}}, "300 °C": {"log10_of_the_rate_per_s": {"ωB97M-V": 4.8, "PBE0-D3(BJ)": 4.9, "r²SCAN-D4": 5.8, "ωB97M(2)": 4.8}, "spread_across_methods_in_powers_of_ten": 1.1, "in_ωB97M-V": {"set_by": "the saddle", "ΔH_kJ_per_mol": -35, "log10_of_the_prefactor_of_exp(−ΔH/RT)_per_s": 1.6}}, "400 °C": {"log10_of_the_rate_per_s": {"ωB97M-V": 4.4, "PBE0-D3(BJ)": 4.5, "r²SCAN-D4": 5.3, "ωB97M(2)": 4.4}, "spread_across_methods_in_powers_of_ten": 0.9, "in_ωB97M-V": {"set_by": "the saddle", "ΔH_kJ_per_mol": -36, "log10_of_the_prefactor_of_exp(−ΔH/RT)_per_s": 1.7}}}, "species": [{"species": "Ta(NtBu)(NEt2)3", "name": "(tert-butylimido)tris(diethylamido)tantalum (TBTDET)", "formula": "C16H39N4Ta", "spin": "singlet", "starts_relaxed": {"by the learned potential": 68, "by DFT, until clearly higher": 2}, "in_PBE0-D3(BJ)": {"bonds_to_the_centre": [{"ligand": "NtBu", "count": 1, "distances_Å": {"Ta–N": 1.771}, "bond_order": 2.03, "relaxed_force_constant_N_per_m": 733, "ligand's_intrinsic_charge_e": -0.42}, {"ligand": "NEt2", "count": 2, "distances_Å": {"Ta–N": 1.992}, "bond_order": 0.95, "relaxed_force_constant_N_per_m": 332, "ligand's_intrinsic_charge_e": -0.3}, {"ligand": "NEt2", "count": 1, "distances_Å": {"Ta–N": 2.004}, "bond_order": 0.91, "relaxed_force_constant_N_per_m": 311, "ligand's_intrinsic_charge_e": -0.33}], "angles_degrees": {"N–Ta–N": [108, 110, 111]}, "centre's_charge_e": {"intrinsic": 1.37, "Bader": 2.55}, "dipole_moment_D": 1.63, "highest_filled_level_eV": -5.66, "orbital_gap_eV": 5.39, "zero_point_energy_kJ_per_mol": 1424.6, "entropy_at_298_K_J_per_mol_K": 795, "strongest_harmonic_infrared_bands_[cm⁻¹,km/mol]": [[1344, 386], [2990, 181], [3048, 213], [3124, 280], [3131, 226]], "atoms_Å": "Ta 0.000 0.000 0.000; C 0.859 3.814 0.607; C 1.082 2.603 1.514; C 2.575 2.450 1.807; C 0.326 2.798 2.829; N 0.607 1.427 0.855; H 1.384 3.675 -0.340; H 1.225 4.729 1.078; H -0.203 3.936 0.391; H 2.962 3.328 2.331; H 3.136 2.329 0.879; H 2.749 1.569 2.427; H 0.470 1.935 3.481; H -0.743 2.910 2.643; H 0.680 3.690 3.352; C 3.191 -0.200 -2.725; C 2.830 -0.259 -1.249; N 1.523 -0.829 -0.982; C 1.363 -2.220 -1.364; C 2.277 -3.186 -0.627; H 2.442 0.367 -3.283; H 3.264 -1.193 -3.172; H 4.158 0.290 -2.857; H 2.834 0.750 -0.838; H 3.611 -0.812 -0.710; H 1.492 -2.342 -2.449; H 0.325 -2.518 -1.166; H 3.327 -3.011 -0.868; H 2.044 -4.217 -0.901; H 2.152 -3.075 0.452; C -1.824 -0.484 3.474; C -0.622 -1.138 2.808; N -0.742 -1.251 1.367; C -1.680 -2.260 0.907; C -1.244 -3.695 1.169; H -1.672 -0.410 4.553; H -2.741 -1.053 3.310; H -1.972 0.521 3.077; H -0.449 -2.126 3.254; H 0.269 -0.548 3.024; H -2.673 -2.095 1.346; H -1.831 -2.130 -0.173; H -1.163 -3.902 2.236; H -1.971 -4.396 0.753; H -0.272 -3.895 0.715; C -2.804 2.047 0.117; C -2.285 1.721 -1.269; N -1.440 0.540 -1.285; C -1.562 -0.240 -2.501; C -1.001 0.442 -3.739; H -3.430 2.942 0.095; H -1.976 2.226 0.805; H -3.396 1.218 0.511; H -1.758 2.595 -1.674; H -3.140 1.544 -1.934; H -1.044 -1.199 -2.372; H -2.619 -0.495 -2.668; H -1.112 -0.195 -4.620; H -1.518 1.382 -3.938; H 0.059 0.660 -3.599"}}, {"species": "HF", "name": "hydrogen fluoride", "formula": "HF", "smiles": "F", "spin": "singlet"}, {"species": "Ta(NtBu)F(NEt2)2", "name": "(tert-butylimido)bis(diethylamido)fluorotantalum", "formula": "C12H29FN3Ta", "spin": "singlet", "starts_relaxed": {"by the learned potential": 52, "by DFT, until clearly higher": 2}, "in_PBE0-D3(BJ)": {"bonds_to_the_centre": [{"ligand": "NtBu", "count": 1, "distances_Å": {"Ta–N": 1.763}, "bond_order": 2.06, "relaxed_force_constant_N_per_m": 757, "ligand's_intrinsic_charge_e": -0.4}, {"ligand": "F", "count": 1, "distances_Å": {"Ta–F": 1.91}, "bond_order": 0.68, "relaxed_force_constant_N_per_m": 375, "ligand's_intrinsic_charge_e": -0.55}, {"ligand": "NEt2", "count": 2, "distances_Å": {"Ta–N": 1.974}, "bond_order": 0.99, "relaxed_force_constant_N_per_m": 361, "ligand's_intrinsic_charge_e": -0.28}], "angles_degrees": {"F–Ta–N": [110, 115], "N–Ta–N": [105, 111]}, "centre's_charge_e": {"intrinsic": 1.5, "Bader": 2.62}, "dipole_moment_D": 2.52, "highest_filled_level_eV": -6.18, "orbital_gap_eV": 5.88, "zero_point_energy_kJ_per_mol": 1066.2, "entropy_at_298_K_J_per_mol_K": 688, "strongest_harmonic_infrared_bands_[cm⁻¹,km/mol]": [[1349, 374], [3024, 130], [3044, 140], [3125, 234], [3132, 161]], "atoms_Å": "Ta 0.000 0.000 0.000; C -1.084 -2.990 -2.321; C -1.889 -1.776 -1.856; C -2.408 -1.005 -3.070; C -3.064 -2.235 -0.994; N -1.042 -0.917 -1.087; H -0.698 -3.539 -1.461; H -0.237 -2.672 -2.932; H -1.706 -3.664 -2.914; H -2.978 -0.131 -2.750; H -1.574 -0.660 -3.685; H -3.055 -1.634 -3.685; H -2.702 -2.780 -0.121; H -3.637 -1.374 -0.645; H -3.732 -2.888 -1.560; F 0.387 -0.842 1.670; C 2.851 -1.449 -2.332; C 2.015 -0.180 -2.355; N 1.660 0.290 -1.027; C 2.695 1.067 -0.364; C 2.831 2.490 -0.883; H 3.777 -1.312 -1.770; H 3.119 -1.754 -3.346; H 2.290 -2.261 -1.865; H 1.092 -0.362 -2.907; H 2.553 0.606 -2.899; H 3.659 0.547 -0.439; H 2.485 1.099 0.715; H 3.608 3.029 -0.337; H 1.888 3.029 -0.770; H 3.098 2.504 -1.941; C -1.807 2.979 -1.624; C -2.135 2.216 -0.350; N -0.952 1.701 0.316; C -0.304 2.649 1.210; C -1.011 2.802 2.547; H -1.133 3.815 -1.426; H -1.321 2.316 -2.341; H -2.714 3.381 -2.082; H -2.789 1.376 -0.589; H -2.694 2.863 0.336; H -0.204 3.627 0.721; H 0.726 2.319 1.403; H -2.037 3.147 2.416; H -1.040 1.846 3.072; H -0.492 3.528 3.177"}}, {"species": "HNEt2", "name": "diethylamine", "formula": "C4H11N", "smiles": "CCNCC", "spin": "singlet"}], "run_times": ["search over shapes, conformers and spins, with the learned potential OrbMol-v2, 4 runs (2 to 60 atoms): 10 to 1,004 s each on 4 vCPUs (AMD EPYC, Intel Xeon).", "PBE0-D3(BJ) relaxations and vibrations, in the DFT code, 2 runs (46 to 60 atoms): 485 to 1,046 s each on 32 vCPUs (AMD EPYC).", "single points in four functionals, with PBE0's charges and bond orders, in the DFT code, 3 runs (46 to 62 atoms): 195 to 398 s each on 32 vCPUs (AMD EPYC).", "PBE0-D3(BJ) relaxations and vibrations, in the DFT code, 2 runs (2 to 16 atoms): 4 to 40 s each on 4 vCPUs (AMD EPYC).", "single points in four functionals, with PBE0's charges and bond orders, in the DFT code, 2 runs (2 to 16 atoms): 9 to 66 s each on 4 vCPUs (AMD EPYC).", "PBE0 single points without and with spin–orbit coupling, in the DFT code, 2 runs (60 to 62 atoms): 28 s each on 32 vCPUs (AMD EPYC).", "PBE0 single points without and with spin–orbit coupling, in the DFT code, 2 runs (2 to 16 atoms): 3 to 6 s each on 4 vCPUs (AMD EPYC).", "PBE0 single points without and with spin–orbit coupling, in the DFT code (46 atoms): 25 s on 16 vCPUs (AMD EPYC).", "search for the saddle point, with the learned potential OrbMol-v2 (62 atoms): 2,652 s on 4 vCPUs (Intel Xeon).", "PBE0-D3(BJ) saddle search and vibrations, in the DFT code (62 atoms): 715 s on 32 vCPUs (AMD EPYC)."]}